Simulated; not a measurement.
{"material": "amorphous Al₂Mg₂O₅ on monolayer MoTe₂", "family": "amorphous insulators on monolayer channels", "design": {"channel": "MoTe2", "host": "Al", "guest": "Mg", "share": 0.5, "nitrogen": 0}, "what": "one periodic stack of amorphous Al₂Mg₂O₅ and monolayer MoTe₂, with two interfaces", "formula": "Al38Mg38Mo12H8O99Te24", "method": "A stack is periodic, with one perfect trigonal prismatic sheet of 12 formula units between the two faces of a film of the insulator. The film was melted and quenched alone by the learned potential PET-MAD, with every mass set to 25 u, and four hydrogens on each face, which extra anions balance (two H₂O in an oxide). Restraints kept it within 21 Å, the anions apart, and each hydrogen on an anion near its face. That potential, with D3's dispersion, laid the sheet on the film and set the stack's height. Then r²SCAN+rVV10 relaxed its atoms for up to about eight steps at Γ, and r²SCAN at one other k-point lined up the sheet and the film's middle by the potentials at their atoms. The insulator's edges are medians over 6 cells of the glass alone, which PET-MAD quenched and r²SCAN relaxed. They are from PBE0 with 1/ε∞ of exact exchange, in one snapshot of PET-MAD's zero-point and 300 K vibrations. The sheet is cut from the 2H crystal, as r²SCAN+rVV10 relaxes that. Its edges are the free sheet's in HSE06, each moved as spin–orbit coupling moves r²SCAN's. The code is our DFT code, but for the crystal, the spin–orbit shifts and the glass's ε∞, which are VASP's.", "check_against_measurements": {"summary": "This method failed its check, against 20 barriers for holes by photoemission on MoS₂ and WS₂ of one or more layers. A change of insulator was 1.31 eV off (root mean square), where 0.5 was allowed and predicting no change gives 1.28. The values were 1.0 eV off, and the worst, one each of TiO₂ and ZnO, 2.5 eV. Three changes of channel on silica were 0.95 eV off, against 0.57. Six conduction edges by internal photoemission were from 0.4 eV too low to 1.4 eV too high. These figures are from before hydrogen was tethered to the anions in the melt. The channel's gap, which the barrier for electrons subtracts, is unchecked, as are the density, the permittivity and the bonds.", "properties": {}}, "caveats": ["The barriers rest on the dipoles of the film's faces, which the potential and the assumed amount of hydrogen set, and the standard errors leave that out. The potential feels no long-range field, and nothing keeps a film unpolarised. So a stack's barriers are for the film's middle, between faces whose own can differ by 2 eV. An insulator that is grown on a sheet may meet it quite differently, and its screening of the sheet's gap isn't included.", "A stack has a gap if r²SCAN gives it over 0.3 eV at its one k-point. The others are averaged in, and the mean is unsound if they are the majority.", "By our own rule, a cell is partly crystallised if its cations' strongest Bragg peak is over half a perfect crystal's. Glassy ones have 0.15 to 0.4 of it, and some lie between.", "The hybrid's gaps of these glasses can miss those of real films by about 2 eV either way. Silica's is 9.9 eV against a measured 8.9 (Afanas'ev and Stesmans, 2000).", "The quick quench leaves defects in some films, such as molecules of water, or silicon with under four anions."], "this_stack": {"electron_barrier_ev": 2.127, "hole_barrier_ev": 3.095, "r2scan_gap_at_one_k_point_ev": 1.514}, "mean_of_all_stacks": {"electron_barrier_ev": 2.152, "hole_barrier_ev": 3.067, "percent_with_a_gap": 100.0}, "partly_crystallised": false, "strongest_bragg_peak_of_the_cations": 0.174, "closest_pair_across_without_hydrogen": {"atoms": "Te–O", "angstrom": 2.92}, "hydrogens_on_no_anion": 0, "oxygens_with_two_or_more_hydrogens": 0, "quench_ps": 15.0, "structure_from_learned_potential": {"lattice_angstrom": [[12.271, 0.0, 0.0], [-6.135, 10.627, 0.0], [0.0, 0.0, 27.282]], "sites_fractional": [["Mo", 0.1646, 0.6636, 0.0622], ["Te", 0.8306, 0.3294, 0.0008], ["Te", 0.8321, 0.3305, 0.1288], ["Mo", 0.3334, 0.9982, 0.0609], ["Te", 0.9972, 0.6613, 0.9957], ["Te", 0.0002, 0.667, 0.1282], ["Mo", 0.1668, 0.1667, 0.061], ["Te", 0.8311, 0.8314, 0.9957], ["Te", 0.8335, 0.8314, 0.1275], ["Mo", 0.3318, 0.4982, 0.0619], ["Te", 0.9997, 0.1656, 0.9965], ["Te", 0.0006, 0.1641, 0.128], ["Mo", 0.4988, 0.8309, 0.0627], ["Te", 0.1643, 0.4967, 0.9959], ["Te", 0.1667, 0.4989, 0.1283], ["Mo", 0.4993, 0.3312, 0.062], ["Te", 0.1657, 0.9981, 0.9951], ["Te", 0.1651, 0.9986, 0.1245], ["Mo", 0.6659, 0.665, 0.0621], ["Te", 0.3338, 0.3328, 0.9955], ["Te", 0.3322, 0.3315, 0.1273], ["Mo", 0.8329, 0.9983, 0.0623], ["Te", 0.4988, 0.6648, 0.9964], ["Te", 0.4988, 0.6641, 0.1277], ["Mo", 0.6623, 0.1617, 0.0636], ["Te", 0.3318, 0.829, 0.9961], ["Te", 0.3316, 0.8319, 0.1276], ["Mo", 0.8323, 0.4999, 0.0638], ["Te", 0.5006, 0.165, 0.9957], ["Te", 0.4962, 0.1636, 0.1282], ["Mo", 0.9978, 0.8299, 0.0607], ["Te", 0.6668, 0.4979, 0.9966], ["Te", 0.6641, 0.4981, 0.1284], ["Mo", 0.0013, 0.3315, 0.0632], ["Te", 0.6645, 0.9973, 0.9971], ["Te", 0.6658, 0.9966, 0.1286], ["Mg", 0.3034, 0.9635, 0.5227], ["O", 0.431, 0.1252, 0.3112], ["O", 0.0343, 0.5637, 0.5983], ["O", 0.1468, 0.0387, 0.543], ["O", 0.4029, 0.1428, 0.4999], ["O", 0.0797, 0.7369, 0.3223], ["Al", 0.5322, 0.6834, 0.4321], ["O", 0.2676, 0.5285, 0.6741], ["Al", 0.8331, 0.3549, 0.4775], ["O", 0.1586, 0.3954, 0.7556], ["Al", 0.1461, 0.0924, 0.3717], ["Mg", 0.2265, 0.7236, 0.3366], ["O", 0.3481, 0.3095, 0.4557], ["O", 0.7547, 0.9798, 0.6326], ["O", 0.192, 0.0452, 0.7503], ["Mg", 0.4088, 0.4278, 0.8156], ["O", 0.7028, 0.1561, 0.5662], ["Al", 0.6621, 0.8497, 0.6728], ["O", 0.2782, 0.8926, 0.7097], ["Mg", 0.4585, 0.8534, 0.5502], ["O", 0.1715, 0.3848, 0.4269], ["Al", 0.2888, 0.4279, 0.7146], ["Al", 0.9294, 0.2917, 0.8655], ["Al", 0.5339, 0.164, 0.7241], ["O", 0.3189, 0.294, 0.5882], ["O", 0.8181, 0.6354, 0.8661], ["O", 0.0627, 0.6498, 0.8677], ["O", 0.2576, 0.8985, 0.8188], ["O", 0.5637, 0.4233, 0.807], ["O", 0.2052, 0.6533, 0.7841], ["Mg", 0.1381, 0.5455, 0.7191], ["Mg", 0.7266, 0.2724, 0.8118], ["O", 0.5451, 0.3811, 0.6285], ["O", 0.1351, 0.8113, 0.5298], ["O", 0.8357, 0.5954, 0.6364], ["Al", 0.5895, 0.6644, 0.5405], ["O", 0.8785, 0.8636, 0.5725], ["Al", 0.4766, 0.2803, 0.4638], ["O", 0.487, 0.7946, 0.421], ["Al", 0.0817, 0.3144, 0.4824], ["O", 0.579, 0.6397, 0.3086], ["Al", 0.5398, 0.4129, 0.7412], ["Al", 0.9044, 0.5534, 0.8627], ["O", 0.6725, 0.5888, 0.5628], ["O", 0.7337, 0.892, 0.7325], ["O", 0.0726, 0.8141, 0.635], ["O", 0.0971, 0.596, 0.485], ["Al", 0.3194, 0.55, 0.533], ["Mg", 0.7575, 0.7854, 0.338], ["Al", 0.152, 0.4275, 0.3627], ["Mg", 0.1245, 0.1112, 0.7999], ["Al", 0.8516, 0.1822, 0.5483], ["Al", 0.4442, 0.2505, 0.3473], ["O", 0.7546, 0.9636, 0.3266], ["Mg", 0.9087, 0.7904, 0.8159], ["O", 0.8108, 0.075, 0.4206], ["Mg", 0.4463, 0.9691, 0.8341], ["O", 0.159, 0.5724, 0.3763], ["Mg", 0.5545, 0.1184, 0.5224], ["O", 0.5214, 0.4087, 0.3271], ["O", 0.9021, 0.9055, 0.457], ["O", 0.7974, 0.6654, 0.3871], ["O", 0.8414, 0.1735, 0.9085], ["Mg", 0.703, 0.5381, 0.3289], ["O", 0.682, 0.7236, 0.6568], ["Mg", 0.9344, 0.5571, 0.7525], ["O", 0.6076, 0.8109, 0.5596], ["Mg", 0.3486, 0.9831, 0.6439], ["O", 0.6842, 0.2711, 0.7431], ["Mg", 0.7634, 0.6931, 0.7131], ["O", 0.3048, 0.8664, 0.3868], ["Mg", 0.6179, 0.7703, 0.7786], ["Mg", 0.0099, 0.7048, 0.4824], ["Al", 0.426, 0.8928, 0.4282], ["O", 0.7222, 0.685, 0.7869], ["O", 0.9142, 0.4341, 0.423], ["O", 0.4367, 0.9339, 0.4897], ["O", 0.1754, 0.0276, 0.4245], ["Al", 0.2881, 0.9817, 0.7627], ["O", 0.4684, 0.2632, 0.7117], ["O", 0.2391, 0.2838, 0.8211], ["O", 0.9508, 0.9644, 0.8063], ["Al", 0.7652, 0.9173, 0.5754], ["Mg", 0.4906, 0.4173, 0.5657], ["Mg", 0.2601, 0.0758, 0.2907], ["Al", 0.8086, 0.311, 0.7019], ["Al", 0.141, 0.7375, 0.8163], ["Mg", 0.8768, 0.1526, 0.3557], ["O", 0.6021, 0.1233, 0.8535], ["Mg", 0.2233, 0.1385, 0.4795], ["O", 0.8559, 0.7211, 0.3013], ["Mg", 0.971, 0.9976, 0.5198], ["O", 0.7458, 0.2351, 0.3603], ["Al", 0.6295, 0.1844, 0.4049], ["Al", 0.8998, 0.9568, 0.7445], ["Mg", 0.6594, 0.9326, 0.395], ["Mg", 0.1488, 0.1179, 0.6925], ["O", 0.4527, 0.0593, 0.7715], ["O", 0.2858, 0.1055, 0.6416], ["Mg", 0.8864, 0.4013, 0.5896], ["O", 0.8696, 0.2424, 0.8077], ["O", 0.9912, 0.339, 0.3444], ["Mg", 0.051, 0.8681, 0.5739], ["O", 0.3196, 0.6771, 0.5645], ["Al", 0.3917, 0.2754, 0.6532], ["O", 0.8162, 0.4411, 0.527], ["Mg", 0.7896, 0.7095, 0.6096], ["Al", 0.3366, 0.4393, 0.4376], ["Mg", 0.1511, 0.8776, 0.3865], ["O", 0.9293, 0.2929, 0.4992], ["O", 0.8187, 0.1792, 0.6895], ["O", 0.5481, 0.0216, 0.3927], ["O", 0.088, 0.379, 0.866], ["Al", 0.4422, 0.4979, 0.3354], ["Mg", 0.4347, 0.9814, 0.3347], ["O", 0.8444, 0.0422, 0.5362], ["O", 0.3756, 0.8289, 0.2962], ["O", 0.9523, 0.4141, 0.7282], ["O", 0.2845, 0.4531, 0.3297], ["Mg", 0.9642, 0.2575, 0.7484], ["Al", 0.002, 0.6493, 0.6397], ["O", 0.0169, 0.1142, 0.3763], ["O", 0.2847, 0.2091, 0.3436], ["Mg", 0.0314, 0.8345, 0.2817], ["O", 0.4636, 0.537, 0.398], ["Al", 0.2053, 0.1367, 0.5939], ["Mg", 0.6754, 0.106, 0.637], ["O", 0.9286, 0.8467, 0.7145], ["Mg", 0.1545, 0.6638, 0.549], ["O", 0.0561, 0.1578, 0.4785], ["O", 0.4756, 0.7982, 0.7781], ["Al", 0.6985, 0.4521, 0.6532], ["Mg", 0.3982, 0.6519, 0.6303], ["Mg", 0.1406, 0.3205, 0.5994], ["O", 0.814, 0.4796, 0.8064], ["O", 0.4434, 0.5561, 0.5698], ["O", 0.3425, 0.5429, 0.8275], ["O", 0.1127, 0.9673, 0.3317], ["O", 0.0299, 0.7003, 0.4116], ["O", 0.5031, 0.8075, 0.6682], ["Al", 0.9299, 0.6643, 0.3539], ["Mg", 0.9235, 0.1302, 0.6524], ["O", 0.1681, 0.9557, 0.2399], ["O", 0.5236, 0.0614, 0.6771], ["O", 0.8447, 0.5, 0.3373], ["O", 0.6845, 0.786, 0.4012], ["O", 0.6885, 0.5052, 0.7136], ["Al", 0.1908, 0.3992, 0.8207], ["Mg", 0.0784, 0.8206, 0.7103], ["O", 0.6782, 0.2291, 0.4661], ["O", 0.633, 0.6815, 0.4795], ["Al", 0.7315, 0.524, 0.5164], ["Al", 0.0665, 0.5771, 0.4239], ["Al", 0.9368, 0.0536, 0.4322], ["O", 0.9535, 0.2691, 0.598], ["O", 0.2746, 0.2981, 0.6836], ["O", 0.8367, 0.6605, 0.4852], ["O", 0.0151, 0.7338, 0.7822], ["O", 0.7629, 0.3521, 0.6468], ["O", 0.4375, 0.4763, 0.7432], ["Mg", 0.4437, 0.8842, 0.7183], ["Al", 0.3474, 0.6857, 0.8132], ["Al", 0.8761, 0.3847, 0.3595], ["O", 0.9962, 0.1146, 0.7233], ["O", 0.5209, 0.2485, 0.4038], ["Al", 0.7159, 0.5502, 0.8164], ["O", 0.0485, 0.6425, 0.6989], ["O", 0.4113, 0.9727, 0.5796], ["O", 0.5769, 0.4045, 0.5022], ["O", 0.1822, 0.4006, 0.5329], ["O", 0.0788, 0.1392, 0.6234], ["O", 0.3856, 0.5741, 0.4754], ["O", 0.858, 0.3932, 0.8846], ["Al", 0.7824, 0.7427, 0.4425], ["O", 0.3844, 0.7917, 0.8646], ["H", 0.3822, 0.8213, 0.2616], ["H", 0.5777, 0.6474, 0.2735], ["H", 0.1962, 0.9463, 0.2083], ["H", 0.7142, 0.9604, 0.296], ["H", 0.8372, 0.0943, 0.9027], ["H", 0.8298, 0.3693, 0.9184], ["H", 0.655, 0.1193, 0.8789], ["H", 0.3367, 0.7648, 0.8945]]}, "structure_after_r2scan": {"lattice_angstrom": [[12.271, 0.0, 0.0], [-6.135, 10.627, 0.0], [0.0, 0.0, 27.282]], "sites_fractional": [["Mo", 0.0983, 0.6129, 0.0612], ["Te", 0.7683, 0.2843, 0.0002], ["Te", 0.7693, 0.2843, 0.1262], ["Mo", 0.2689, 0.9548, 0.0608], ["Te", 0.9351, 0.6159, 0.9944], ["Te", 0.9372, 0.6199, 0.1281], ["Mo", 0.1009, 0.1146, 0.0616], ["Te", 0.7683, 0.785, 0.996], ["Te", 0.7696, 0.7841, 0.1252], ["Mo", 0.2692, 0.4556, 0.0612], ["Te", 0.9398, 0.1187, 0.9956], ["Te", 0.9377, 0.1176, 0.1285], ["Mo", 0.4409, 0.7847, 0.0611], ["Te", 0.1022, 0.4505, 0.9941], ["Te", 0.1036, 0.4519, 0.1284], ["Mo", 0.4408, 0.2848, 0.0616], ["Te", 0.1027, 0.9516, 0.9939], ["Te", 0.0997, 0.9488, 0.1263], ["Mo", 0.5983, 0.6138, 0.0609], ["Te", 0.2707, 0.2854, 0.9968], ["Te", 0.2703, 0.2853, 0.126], ["Mo", 0.7704, 0.956, 0.0614], ["Te", 0.4355, 0.6177, 0.9942], ["Te", 0.4362, 0.6181, 0.1277], ["Mo", 0.5965, 0.1118, 0.062], ["Te", 0.2692, 0.7836, 0.9967], ["Te", 0.2695, 0.7846, 0.1252], ["Mo", 0.769, 0.457, 0.0624], ["Te", 0.4362, 0.1178, 0.9945], ["Te", 0.4342, 0.1168, 0.1282], ["Mo", 0.9385, 0.7833, 0.06], ["Te", 0.6033, 0.451, 0.9947], ["Te", 0.602, 0.4522, 0.1285], ["Mo", 0.9421, 0.2846, 0.062], ["Te", 0.6037, 0.952, 0.9946], ["Te", 0.6031, 0.9503, 0.1282], ["Mg", 0.317, 0.9723, 0.5233], ["O", 0.4492, 0.1374, 0.3109], ["O", 0.0465, 0.5763, 0.5988], ["O", 0.1593, 0.0485, 0.5435], ["O", 0.4168, 0.1516, 0.4997], ["O", 0.097, 0.7491, 0.3218], ["Al", 0.5459, 0.6926, 0.4311], ["O", 0.28, 0.5405, 0.6758], ["Al", 0.8486, 0.366, 0.477], ["O", 0.1689, 0.4042, 0.7567], ["Al", 0.1619, 0.1041, 0.3706], ["Mg", 0.243, 0.7343, 0.3363], ["O", 0.3613, 0.3187, 0.4558], ["O", 0.7662, 0.9865, 0.6327], ["O", 0.2016, 0.0528, 0.7509], ["Mg", 0.4187, 0.4353, 0.8171], ["O", 0.7134, 0.1616, 0.5661], ["Al", 0.6736, 0.8579, 0.6733], ["O", 0.2898, 0.9009, 0.7117], ["Mg", 0.4708, 0.8619, 0.5509], ["O", 0.185, 0.3944, 0.4263], ["Al", 0.3003, 0.4385, 0.716], ["Al", 0.9349, 0.2981, 0.8666], ["Al", 0.543, 0.1732, 0.7245], ["O", 0.3303, 0.3037, 0.5889], ["O", 0.8261, 0.6416, 0.8683], ["O", 0.0727, 0.66, 0.8697], ["O", 0.2666, 0.9077, 0.8202], ["O", 0.5743, 0.4312, 0.8081], ["O", 0.2141, 0.6618, 0.7861], ["Mg", 0.1483, 0.5547, 0.7206], ["Mg", 0.7334, 0.2796, 0.8113], ["O", 0.5571, 0.3926, 0.6296], ["O", 0.1472, 0.8215, 0.5296], ["O", 0.8487, 0.6092, 0.6385], ["Al", 0.6013, 0.6725, 0.5394], ["O", 0.8904, 0.8716, 0.5727], ["Al", 0.4896, 0.2895, 0.4636], ["O", 0.5004, 0.8037, 0.4199], ["Al", 0.0944, 0.323, 0.4817], ["O", 0.5928, 0.6494, 0.308], ["Al", 0.551, 0.4228, 0.7422], ["Al", 0.9144, 0.5615, 0.8655], ["O", 0.6847, 0.5974, 0.5623], ["O", 0.744, 0.9, 0.7332], ["O", 0.0912, 0.8265, 0.636], ["O", 0.1113, 0.6071, 0.4847], ["Al", 0.3318, 0.5588, 0.5325], ["Mg", 0.7724, 0.7954, 0.337], ["Al", 0.1663, 0.4377, 0.3622], ["Mg", 0.1347, 0.1183, 0.8012], ["Al", 0.8639, 0.1918, 0.5484], ["Al", 0.4609, 0.2617, 0.3471], ["O", 0.7686, 0.9745, 0.3257], ["Mg", 0.9183, 0.799, 0.8179], ["O", 0.825, 0.0838, 0.4199], ["Mg", 0.4551, 0.9811, 0.8364], ["O", 0.1735, 0.5828, 0.376], ["Mg", 0.5706, 0.128, 0.5204], ["O", 0.5372, 0.4193, 0.3265], ["O", 0.9153, 0.9139, 0.4564], ["O", 0.8125, 0.6756, 0.386], ["O", 0.8412, 0.1748, 0.9076], ["Mg", 0.7191, 0.5486, 0.3283], ["O", 0.6911, 0.7298, 0.6583], ["Mg", 0.9424, 0.5641, 0.7536], ["O", 0.6206, 0.8192, 0.559], ["Mg", 0.3553, 0.9887, 0.6449], ["O", 0.6944, 0.2797, 0.7426], ["Mg", 0.7775, 0.7012, 0.7133], ["O", 0.3205, 0.8774, 0.3864], ["Mg", 0.6262, 0.7736, 0.7777], ["Mg", 0.0231, 0.7158, 0.4816], ["Al", 0.4411, 0.9029, 0.4281], ["O", 0.7338, 0.6923, 0.7876], ["O", 0.9291, 0.4442, 0.4223], ["O", 0.4515, 0.9431, 0.4898], ["O", 0.189, 0.0374, 0.4233], ["Al", 0.2993, 0.9913, 0.7641], ["O", 0.478, 0.2731, 0.7128], ["O", 0.2486, 0.291, 0.8221], ["O", 0.9607, 0.9727, 0.807], ["Al", 0.7779, 0.9266, 0.5752], ["Mg", 0.5025, 0.4254, 0.5658], ["Mg", 0.2792, 0.0887, 0.2894], ["Al", 0.8189, 0.3194, 0.7014], ["Al", 0.1501, 0.7463, 0.8179], ["Mg", 0.8906, 0.1624, 0.3552], ["O", 0.6104, 0.1361, 0.8557], ["Mg", 0.2359, 0.1465, 0.479], ["O", 0.8742, 0.7339, 0.3002], ["Mg", 0.9836, 0.0058, 0.5194], ["O", 0.7599, 0.2459, 0.3594], ["Al", 0.6448, 0.1955, 0.4044], ["Al", 0.9106, 0.9651, 0.7451], ["Mg", 0.6739, 0.9418, 0.3943], ["Mg", 0.1608, 0.129, 0.6933], ["O", 0.4636, 0.0724, 0.7733], ["O", 0.2978, 0.1159, 0.6426], ["Mg", 0.9011, 0.4127, 0.5898], ["O", 0.8758, 0.2499, 0.8085], ["O", 0.006, 0.3492, 0.3434], ["Mg", 0.0641, 0.8776, 0.5747], ["O", 0.3312, 0.6849, 0.5645], ["Al", 0.4031, 0.2864, 0.6539], ["O", 0.8307, 0.4513, 0.5265], ["Mg", 0.798, 0.7178, 0.6099], ["Al", 0.3501, 0.4488, 0.4374], ["Mg", 0.1667, 0.8889, 0.3851], ["O", 0.9424, 0.3019, 0.499], ["O", 0.828, 0.1873, 0.6888], ["O", 0.5633, 0.0324, 0.393], ["O", 0.0939, 0.3812, 0.8666], ["Al", 0.4563, 0.507, 0.3348], ["Mg", 0.4512, 0.9927, 0.3347], ["O", 0.8591, 0.0526, 0.5369], ["O", 0.3918, 0.8411, 0.2957], ["O", 0.9616, 0.4217, 0.729], ["O", 0.2987, 0.4643, 0.3287], ["Mg", 0.9721, 0.265, 0.7496], ["Al", 0.0154, 0.6612, 0.6409], ["O", 0.0313, 0.1233, 0.3754], ["O", 0.3017, 0.2209, 0.3432], ["Mg", 0.0509, 0.8471, 0.2805], ["O", 0.4768, 0.5455, 0.3975], ["Al", 0.2175, 0.146, 0.5945], ["Mg", 0.6825, 0.11, 0.6371], ["O", 0.9401, 0.8561, 0.7148], ["Mg", 0.167, 0.6741, 0.5492], ["O", 0.0691, 0.1665, 0.4778], ["O", 0.4841, 0.8013, 0.7776], ["Al", 0.7113, 0.4636, 0.654], ["Mg", 0.4096, 0.6601, 0.6306], ["Mg", 0.153, 0.3283, 0.5986], ["O", 0.8244, 0.4867, 0.8087], ["O", 0.4557, 0.5649, 0.5693], ["O", 0.3503, 0.5497, 0.8292], ["O", 0.1305, 0.9811, 0.3296], ["O", 0.0446, 0.7107, 0.4108], ["O", 0.5153, 0.8176, 0.668], ["Al", 0.9458, 0.6758, 0.3527], ["Mg", 0.9345, 0.1391, 0.6526], ["O", 0.1922, 0.9669, 0.2379], ["O", 0.5327, 0.0695, 0.6782], ["O", 0.8617, 0.5112, 0.336], ["O", 0.6982, 0.7948, 0.4001], ["O", 0.7004, 0.5133, 0.7149], ["Al", 0.1997, 0.4058, 0.822], ["Mg", 0.0902, 0.8308, 0.7119], ["O", 0.6944, 0.2395, 0.4654], ["O", 0.646, 0.6899, 0.4785], ["Al", 0.7443, 0.5328, 0.516], ["Al", 0.0812, 0.5878, 0.4235], ["Al", 0.951, 0.0621, 0.4313], ["O", 0.9659, 0.2795, 0.5979], ["O", 0.2863, 0.3096, 0.6844], ["O", 0.8489, 0.6683, 0.4842], ["O", 0.0233, 0.741, 0.7837], ["O", 0.7769, 0.3652, 0.6466], ["O", 0.4493, 0.4872, 0.7447], ["Mg", 0.4535, 0.8903, 0.7188], ["Al", 0.357, 0.6932, 0.8143], ["Al", 0.8911, 0.395, 0.3587], ["O", 0.0059, 0.1233, 0.7237], ["O", 0.5358, 0.259, 0.4038], ["Al", 0.7262, 0.5577, 0.8182], ["O", 0.0584, 0.6514, 0.7003], ["O", 0.4184, 0.9753, 0.5811], ["O", 0.5901, 0.4121, 0.5023], ["O", 0.1948, 0.4088, 0.5322], ["O", 0.0903, 0.1484, 0.6239], ["O", 0.3993, 0.5839, 0.475], ["O", 0.8715, 0.4032, 0.8882], ["Al", 0.7956, 0.7513, 0.4416], ["O", 0.3962, 0.802, 0.8652], ["H", 0.4039, 0.8323, 0.2616], ["H", 0.5903, 0.6569, 0.2729], ["H", 0.2302, 0.9489, 0.2108], ["H", 0.7283, 0.9715, 0.295], ["H", 0.8344, 0.0963, 0.8979], ["H", 0.8257, 0.3689, 0.9188], ["H", 0.6644, 0.1334, 0.881], ["H", 0.3433, 0.7749, 0.8939]]}, "definitions": "The barrier for holes is the channel's valence edge less the insulator's, and that for electrons is the insulator's conduction edge less the channel's. By our own rule, the glass's valence edge passes over one filled level for every 20 anions, which in oxides usually puts it 0.2 to 0.7 eV under the highest, and with nitrogen can put it further. Its conduction edge passes over up to as many empty levels that are spread over fewer than ten atoms.", "run_times": ["r²SCAN and HSE06 on the channel in our DFT code, 2 runs (3 to 12 atoms): 17 to 235 s each on 16 vCPUs (AMD EPYC, Intel Xeon).", "melt, quench and vibrations of the glass with PET-MAD, 6 runs (126 atoms): 1,269 to 2,663 s each on 4 vCPUs (AMD EPYC, Intel Xeon).", "r²SCAN relaxation of the glass in our DFT code, 6 runs (126 atoms): 90 to 244 s each on 16 vCPUs (AMD EPYC, Intel Xeon).", "levels of the glass in our DFT code, once with HSE06 and twice with dielectric-dependent PBE0, 6 runs (126 atoms): 185 to 324 s each on 16 vCPUs (AMD EPYC).", "melt and quench of the film with PET-MAD, 16 runs (183 atoms): 3,259 to 4,164 s each on 4 vCPUs (AMD EPYC).", "relaxation of the sheet on the film with PET-MAD and D3, 16 runs (219 atoms): 639 to 955 s each on 4 vCPUs (AMD EPYC).", "r²SCAN+rVV10 relaxation of the stack in our DFT code, 16 runs (219 atoms): 109 to 239 s each on 16 vCPUs (AMD EPYC, Intel Xeon)."]}